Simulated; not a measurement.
{"formula": "Tl2GeOS2", "space_group": "P-1", "property": "relaxed structure and formation energy", "method": {"name": "r²SCAN+rVV10", "program": "our DFT code"}, "notes": ["The values with spin–orbit coupling rest on a further run, with no atom moved. All the others leave it out. In our tests on six compounds, our DFT code and VASP differed by 0.01 eV per atom on average in the coupling's effect on the formation energy.", "The hull is built from a list of measured and predicted phases of these elements, in the same method. Most of those were relaxed by a learned potential and then loosely by DFT, which in a few left the potential's cell as it was.", "Without spin–orbit coupling, which lowers free atoms of Tl, Pb, Bi and Po, the cohesive energy is too high.", "A label such as Tl1 counts that element's sites, in the structure's order.", "Our list of phases has no other structure of this formula, so none was compared.", "The gap in r²SCAN+rVV10 is typically 20 to 30% too narrow, by our tests.", "With spin–orbit coupling a gap in r²SCAN+rVV10 is usually too narrow, so it needn't be nearer the real one than the gap without."], "structure": {"cell": {"a": 6.617, "b": 6.961, "c": 7.521, "alpha": 85.87, "beta": 69.59, "gamma": 63.7}, "sites": [["Tl", "2i", 0.103, 0.0749, 0.1549], ["Tl", "2i", 0.2286, 0.3368, 0.6719], ["Ge", "2i", 0.421, 0.4616, 0.1794], ["O", "2i", 0.2975, 0.546, 0.9885], ["S", "2i", 0.2484, 0.7163, 0.4074], ["S", "2i", 0.5391, 0.854, 0.7408]], "relaxed_in": "r²SCAN+rVV10", "before_relaxation": {"source": "a calculated one from the Open Quantum Materials Database", "space_group": "P-1", "cell": {"a": 6.664, "b": 7.005, "c": 8.056, "alpha": 86.98, "beta": 68.02, "gamma": 65.51}, "sites": [["Tl", "2i", 0.1123, 0.0714, 0.1684], ["Tl", "2i", 0.2491, 0.3257, 0.6349], ["Ge", "2i", 0.4327, 0.457, 0.1696], ["O", "2i", 0.2963, 0.5286, 0.9997], ["S", "2i", 0.2427, 0.7045, 0.3979], ["S", "2i", 0.4971, 0.8648, 0.7629]]}}, "values": {"formation_energy_eV_per_atom": -0.789, "energy_above_hull_meV_per_atom": 58, "cohesive_energy_eV_per_atom": 3.75, "band_gap_eV": 2.35, "gap_is_direct": false, "least_direct_gap_eV": 2.5, "density_g_per_cm3": 6.44, "volume_Å3_per_atom": 24.14, "magnetic_order": "none", "formation_energy_with_spin_orbit_eV_per_atom": -0.739, "band_gap_with_spin_orbit_eV": 2.15, "least_direct_gap_with_spin_orbit_eV": 2.31, "dimensions_of_bonding": 3, "is_polar": false, "nearest_neighbours_Å": {"Ge–O": 1.83, "Ge–S": 2.16, "Tl–S": 2.98}, "neighbours": {"Tl1": "4 S at 2.98 to 3.30 Å and 2 Tl at 3.49 and 3.75 Å [TlS₄, all to one side, with angles of 74 to 169°; 1 more S at 3.84 Å]", "Tl2": "5 S at 3.04 to 3.58 Å, 3 Ge (1 at 3.64, 1 at 3.65 and 1 at 3.68 Å) and 1 Tl at 3.75 Å [1 more S at 4.26 Å]", "Ge": "2 O at 1.83 Å (88° apart) and 2 S at 2.16 Å [GeO₂S₂, with angles of 88 to 117°]", "O": "2 Ge at 1.83 Å (92° apart)", "S1": "1 Ge at 2.16 Å and 5 Tl at 3.04 to 3.58 Å", "S2": "1 Ge at 2.16 Å and 4 Tl at 2.98 to 3.30 Å"}, "shortest_distances_of_other_pairs_Å": {"Ge–Ge": 2.64, "Tl–O": 3.14}, "lowest_mixture_of_other_formulas": [{"formula": "Tl4GeS4", "space_group": "Cc", "share_of_atoms": 0.75, "formation_energy_eV_per_atom": -0.496, "structure_is_from": "the Materials Project"}, {"formula": "GeO2", "space_group": "P4_2/mnm", "share_of_atoms": 0.25, "formation_energy_eV_per_atom": -1.903, "structure_is_from": "the Materials Project"}], "energy_above_that_mixture_meV_per_atom": 58}, "notes_on_the_results": {"notes": ["DFT reaches this structure both by itself and after a learned potential has taken the relaxation's first steps. No distortion of lower symmetry was looked for, except any that an order of spins or orbitals brings, so the crystal may be unstable against one.", "Through its 4 S, Tl1 shares edges with 4 Tl, and corners with 6 Tl (Tl–S–Tl 71 to 159°) and 4 Ge. Through its 5 S, Tl2 shares edges with 5 Tl and 1 Ge, and corners with 8 Tl (Tl–S–Tl 71 to 159°) and 3 Ge. Through its 2 O and 2 S, Ge shares edges with 1 Tl and 1 Ge, and corners with 7 Tl.", "The formation energy is relative to hcp Tl, diamond Ge, O₂ molecules and orthorhombic S₈.", "No moments survive from a start with parallel spins.", "The band gap is indirect, from the zone-boundary point k = (0.5, 0.5, 0) to a point near k = (0.61, 0.27, 0.1). The least direct gap lies at a point near k = (0.49, 0.24, 0.09). Here k is in the reciprocal axes of the conventional cell."], "on_the_method": {"known_error": "On compounds with a large volume per atom in our tests, it missed measured formation enthalpies by 0.06 eV per atom and volumes by 1.7% on average. Its competing phases and elements may have used any of our builds. Put on one zero, their energies agreed within 0.13 meV per atom in nine of ten, but about one magnetic run in fifty ended in another state."}}, "run_times": {"relaxation_and_ground_state": ["The learned potential PET-MAD, first guess at the structure, which DFT may not use (12 atoms): 17 s on 4 vCPUs (AMD EPYC).", "Our DFT code, r²SCAN+rVV10 single point, 2 runs (12 atoms, spin-polarised): 11 s (48 k-points) and 13 s (36 k-points) on 16 vCPUs (Intel Xeon).", "Our DFT code, r²SCAN+rVV10 single point (12 atoms, 3×3×3 k-mesh): 14 s on 4 vCPUs (Intel Xeon).", "Our DFT code, r²SCAN+rVV10 relaxation, 4 runs (12 atoms): from 12 s (3×3×3 k-mesh, 5 steps) to 24 s (48 k-points, 10 steps) on 16 vCPUs (Intel Xeon), summing to 77 s.", "Our DFT code, r²SCAN+rVV10 single point with band energies, 4 runs (12 atoms, 48 k-points): from 7 s (bands at 15 k-points) to 16 s (bands at 68 k-points) on 16 vCPUs (Intel Xeon), summing to 46 s.", "Our DFT code, r²SCAN+rVV10+SOC single point with band energies, 2 runs (12 atoms, 3×3×3 k-mesh): 14 s (bands at 16 k-points) and 19 s (with a search for the band edges over many further k-points) on 16 vCPUs (Intel Xeon).", "Together these used 50 vCPU-minutes."]}}